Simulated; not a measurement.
{"formula": "Y2Fe2Si2C", "space_group": "C2/m", "property": "orbital make-up of the electronic states", "method": {"name": "r²SCAN, with Löwdin's projections of the states", "program": "our DFT code", "known_error": "In our tests on 61 crystals, our DFT code and VASP agreed within 0.05 eV on a centre and 1 point on a share nine times in ten, but another choice of orbitals often changes a share by 10 to 60% of itself, and typically moves a centre by 0.1 eV, or by 0.3 for an early metal's d and 0.7 for a metal's p."}, "notes": ["Our DFT code projects the states on free atoms' orbitals, made orthogonal by Löwdin's method, and our own script averages over energy, so counts and shares are approximate.", "A shell's centre is the mean energy of the middle 80% of its filled states, over all its element's atoms, and its marks are the means around their 10% and 90% points. Its count includes its share of the bonds, so a formally empty shell has one too.", "Energies are from the Fermi level, and states are counted down to −12 eV, or −17 for Y 4d, Si 3p and C 2p. A shell may have gaps between its marks, so its centre is a mean and needn't be a level. Weight in a distant band can pull a mark far out, and the centre too.", "Densities of states are of both spins, and are converged to about 5%, except beside narrow peaks and in dips. Those at the Fermi level are averaged over about 0.1 eV, so beside a steep edge they take in its tail.", "The rest of the states lies in shells that aren't named, such as most elements' outer s, or in no orbital, as between the atoms. Most metals' empty p shells aren't projected on, so their neighbours' counts and shares take in part of that weight.", "The d shell of Y is wide enough to take in part of the neighbours' states, so its weight in the filled states and at the Fermi level can be too high.", "The remaining notes are on the crystal's structure and ground state.", "r²SCAN can give a metal moments that are too large, or that the real one lacks, and can choose the wrong order."], "caution": "The crystal's structure or ground state is in some doubt; see the notes after the results.", "structure": {"cell": {"a": 10.712, "b": 3.938, "c": 6.811, "beta": 130.12}, "sites": [["Y", "4i", 0.4413, 0, 0.7069], ["Fe", "4i", 0.2007, 0, 0.0979], ["Si", "4i", 0.1595, 0, 0.7143], ["C", "2a", 0, 0, 0]], "relaxed_in": "r²SCAN", "starting_structure": "a calculated one from the Materials Project"}, "values": {"filled_shells": {"Y 4d": {"electrons_per_atom": 2.1, "centre_eV": null, "lower_mark_eV": null, "upper_mark_eV": -0.5}, "Fe 3d": {"electrons_per_atom": 6.9, "centre_eV": -2.39, "lower_mark_eV": -4.5, "upper_mark_eV": -0.7}, "Si 3p": {"electrons_per_atom": 3.0, "centre_eV": -3.15, "lower_mark_eV": -5.5, "upper_mark_eV": -1.2}, "C 2p": {"electrons_per_atom": 3.3, "centre_eV": -3.74, "lower_mark_eV": -5.0, "upper_mark_eV": -1.6}}, "states_at_the_fermi_level_per_eV_per_atom": 0.33, "mean_states_per_eV_per_atom_in_ranges_from_the_fermi_level": {"−1.5 to 0 eV": 0.69, "−0.3 to 0 eV": 0.4, "0 to 0.3 eV": 0.35, "0 to 1.5 eV": 0.5}, "shares_at_the_fermi_level_percent": {"Fe 3d": 47, "Y 4d": 28, "Si 3p": 12, "C 2p": 4, "the rest": 9}, "states_at_the_fermi_level_per_eV_per_atom_of_its_element": {"Y 4d": 0.32, "Fe 3d": 0.53, "Si 3p": 0.13, "C 2p": 0.08}}, "ground_state": {"method": "r²SCAN", "program": "our DFT code", "energy_above_hull_meV_per_atom": 0, "magnetic_order": "antiferromagnetic"}, "notes_on_the_results": {"notes": ["Part of Y 4d lies far down, among the s bands, which pull its lower mark down to −8.4 eV, and can pull its centre too, which comes out at −2.88 eV, so neither is given as a value.", "Within 1.5 eV of the Fermi level the density of states, per eV and atom and averaged over about 0.1 eV, is highest (0.97) at −1.25 eV. Within 1.5 eV of the Fermi level it is lowest (0.30) at +0.05 eV.", "The remaining notes are on the crystal's structure and ground state.", "In its magnetic order, a distortion shifts atoms by up to 0.02 Å, which is averaged out in the structure that is given."]}, "run_times": {"this_property": ["Our DFT code, r²SCAN single point with density of states (14 atoms, 245 k-points, 1,690-point k-mesh for the density of states, spin-polarised): 2.5 min on 16 vCPUs (Intel Xeon)."]}}